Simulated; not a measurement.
{"series": "Loss of an alkene from X in ZnMeX, in the gas", "what_changes": "the ligand X", "about": "These values are gathered from the members' own records, and the series may have further members that aren't given here. A pair of members is compared in the methods that have both. The methods disagree on it if two put it in opposite orders, each by more than any stated margin, and it's otherwise too close to tell if one is within that margin. Signs are counted likewise. A percentage is null where the mean size is within the margin. Agreement between methods doesn't show that they're right.", "quantities": [{"quantity": "the reaction's enthalpy at 298 K, in kJ/mol", "methods_and_checks": ["Single points, in Gaussian bases, on PBE0-D3(BJ) structures, with shared vibrational and spin–orbit terms. CCSD(T) is in a triple-zeta basis, with MP2's correction to quadruple zeta. A member may never have been made. The check that follows covers only the members that are marked as within it. On 16 measured enthalpies of reductive elimination (of H2, CH4, SiH4 or a halogen, mostly from groups 13 and 14), ωB97M-V is off by a mean of 11 kJ/mol (3.7%), and passes the marks that were set beforehand."], "members": [{"member": "ZnMe(NHEt) (X = NHEt, ethylamido)", "ωB97M-V": 59.7, "PBE0-D3(BJ)": 74.4, "r²SCAN-D4": 66.3, "ωB97M(2)": 62.9, "CCSD(T)": 59.2}, {"member": "ZnMe(NHiPr) (X = NHiPr, isopropylamido)", "ωB97M-V": 61.9, "PBE0-D3(BJ)": 72.5, "r²SCAN-D4": 66.0, "ωB97M(2)": 66.5, "CCSD(T)": 64.7}, {"member": "ZnMe(NHtBu) (X = NHtBu, tert-butylamido)", "ωB97M-V": 60.4, "PBE0-D3(BJ)": 66.6, "r²SCAN-D4": 61.7, "ωB97M(2)": 66.1, "CCSD(T)": 66.1}, {"member": "ZnMe(NEtMe) (X = NEtMe, ethylmethylamido)", "ωB97M-V": 81.8, "PBE0-D3(BJ)": 96.5, "r²SCAN-D4": 90.3, "ωB97M(2)": 85.8, "CCSD(T)": 82.2}, {"member": "ZnMe(NEt2) (X = NEt2, diethylamido)", "ωB97M-V": 81.3, "PBE0-D3(BJ)": 95.9, "r²SCAN-D4": 89.5, "ωB97M(2)": 85.2, "CCSD(T)": 81.7}, {"member": "ZnMe(NiPr2) (X = NiPr2, diisopropylamido)", "ωB97M-V": 73.6, "PBE0-D3(BJ)": 83.3, "r²SCAN-D4": 77.3, "ωB97M(2)": 78.7, "CCSD(T)": 78.0}, {"member": "ZnMe(OEt) (X = OEt, ethoxo)", "ωB97M-V": 47.6, "PBE0-D3(BJ)": 61.4, "r²SCAN-D4": 56.3, "ωB97M(2)": 49.7, "CCSD(T)": 45.8}, {"member": "ZnMe(OiPr) (X = OiPr, isopropoxo)", "ωB97M-V": 54.4, "PBE0-D3(BJ)": 64.0, "r²SCAN-D4": 60.9, "ωB97M(2)": 57.9, "CCSD(T)": 56.0}, {"member": "ZnMe(OtBu) (X = OtBu, tert-butoxo)", "ωB97M-V": 56.4, "PBE0-D3(BJ)": 61.2, "r²SCAN-D4": 60.3, "ωB97M(2)": 61.0, "CCSD(T)": 60.9}, {"member": "ZnMe(StBu) (X = StBu, tert-butanethiolato)", "ωB97M-V": 62.3, "PBE0-D3(BJ)": 70.5, "r²SCAN-D4": 64.3, "ωB97M(2)": 68.6, "CCSD(T)": 67.4}], "agreement": {"margin": 4.0, "all methods": {"on_each_member's_sign": {"agree": 10, "disagree": 0}, "on_each_pair's_order": {"agree": 27, "disagree": 1, "too_close_to_tell": 17}}, "PBE0-D3(BJ) against ωB97M-V": {"on_each_member's_sign": {"agree": 10, "disagree": 0}, "on_each_pair's_order": {"agree": 32, "disagree": 0, "too_close_to_tell": 13}, "mean_difference": 10.7, "mean_absolute_difference_as_percent_of_the_mean_size": 16.7, "mean_absolute_difference_in_changes_between_members_as_percent_of_their_mean_size": 32.8}, "r²SCAN-D4 against ωB97M-V": {"on_each_member's_sign": {"agree": 10, "disagree": 0}, "on_each_pair's_order": {"agree": 31, "disagree": 0, "too_close_to_tell": 14}, "mean_difference": 5.35, "mean_absolute_difference_as_percent_of_the_mean_size": 8.4, "mean_absolute_difference_in_changes_between_members_as_percent_of_their_mean_size": 24.5}, "ωB97M(2) against ωB97M-V": {"on_each_member's_sign": {"agree": 10, "disagree": 0}, "on_each_pair's_order": {"agree": 35, "disagree": 0, "too_close_to_tell": 10}, "mean_difference": 4.3, "mean_absolute_difference_as_percent_of_the_mean_size": 6.7, "mean_absolute_difference_in_changes_between_members_as_percent_of_their_mean_size": 11.2}, "CCSD(T) against ωB97M-V": {"on_each_member's_sign": {"agree": 10, "disagree": 0}, "on_each_pair's_order": {"agree": 32, "disagree": 0, "too_close_to_tell": 13}, "mean_difference": 2.26, "mean_absolute_difference_as_percent_of_the_mean_size": 4.3, "mean_absolute_difference_in_changes_between_members_as_percent_of_their_mean_size": 23.7}}}, {"quantity": "the saddle point's enthalpy over the separate reactants at 298 K, in kJ/mol", "methods_and_checks": ["Single points, in Gaussian bases, on PBE0-D3(BJ) structures, with shared vibrational and spin–orbit terms. CCSD(T) is in a triple-zeta basis, with MP2's correction to quadruple zeta. A member may never have been made. The check that follows covers only the members that are marked as within it. A check on 9 measured activation energies (of β-hydride elimination from alkyls of B, Al and Ga, and of the decay of SiH4, Si2H6 and GeH4) missed its marks, as only 5 gave a saddle in PBE0. With ωB97M-V added for such saddles, 9 of the same cases give one, and ωB97M-V is off by a mean of 10 kJ/mol (6.3%), and most on Si2H6, whose saddle lies under its products. Its changes between like molecules are 83% off, and too few are clear for a verdict."], "members": [{"member": "ZnMe(NHEt) (X = NHEt, ethylamido)", "ωB97M-V": 264.6, "PBE0-D3(BJ)": 252.0, "r²SCAN-D4": 249.1, "ωB97M(2)": 267.2, "CCSD(T)": 263.7}, {"member": "ZnMe(NHiPr) (X = NHiPr, isopropylamido)", "ωB97M-V": 265.6, "PBE0-D3(BJ)": 253.7, "r²SCAN-D4": 249.8, "ωB97M(2)": 268.6, "CCSD(T)": 264.8}, {"member": "ZnMe(NHtBu) (X = NHtBu, tert-butylamido)", "ωB97M-V": 268.9, "PBE0-D3(BJ)": 257.6, "r²SCAN-D4": 254.3, "ωB97M(2)": 272.9, "CCSD(T)": 269.6}, {"member": "ZnMe(NEtMe) (X = NEtMe, ethylmethylamido)", "ωB97M-V": 265.6, "PBE0-D3(BJ)": 256.2, "r²SCAN-D4": 253.0, "ωB97M(2)": 267.1, "CCSD(T)": 263.1}, {"member": "ZnMe(NEt2) (X = NEt2, diethylamido)", "ωB97M-V": 267.5, "PBE0-D3(BJ)": 258.3, "r²SCAN-D4": 256.1, "ωB97M(2)": 269.1, "CCSD(T)": 265.2}, {"member": "ZnMe(NiPr2) (X = NiPr2, diisopropylamido)", "ωB97M-V": 258.2, "PBE0-D3(BJ)": 250.5, "r²SCAN-D4": 247.5, "ωB97M(2)": 260.8, "CCSD(T)": 256.5}, {"member": "ZnMe(OEt) (X = OEt, ethoxo)", "ωB97M-V": 251.5, "PBE0-D3(BJ)": 245.9, "r²SCAN-D4": 238.3, "ωB97M(2)": 253.3, "CCSD(T)": 254.0}, {"member": "ZnMe(OiPr) (X = OiPr, isopropoxo)", "ωB97M-V": 254.0, "PBE0-D3(BJ)": 248.0, "r²SCAN-D4": 237.5, "ωB97M(2)": 255.3, "CCSD(T)": 257.6}, {"member": "ZnMe(OtBu) (X = OtBu, tert-butoxo)", "ωB97M-V": 252.6, "PBE0-D3(BJ)": 244.7, "r²SCAN-D4": 230.5, "ωB97M(2)": 252.4, "CCSD(T)": 257.2}, {"member": "ZnMe(StBu) (X = StBu, tert-butanethiolato)", "ωB97M-V": 236.6, "PBE0-D3(BJ)": 218.8, "r²SCAN-D4": 198.3, "ωB97M(2)": 242.6, "CCSD(T)": 243.4}], "agreement": {"margin": 4.0, "all methods": {"on_each_member's_sign": {"agree": 10, "disagree": 0}, "on_each_pair's_order": {"agree": 27, "disagree": 0, "too_close_to_tell": 18}}, "PBE0-D3(BJ) against ωB97M-V": {"on_each_member's_sign": {"agree": 10, "disagree": 0}, "on_each_pair's_order": {"agree": 29, "disagree": 0, "too_close_to_tell": 16}, "mean_difference": -9.94, "mean_absolute_difference_as_percent_of_the_mean_size": 3.8, "mean_absolute_difference_in_changes_between_members_as_percent_of_their_mean_size": 36.8}, "r²SCAN-D4 against ωB97M-V": {"on_each_member's_sign": {"agree": 10, "disagree": 0}, "on_each_pair's_order": {"agree": 31, "disagree": 0, "too_close_to_tell": 14}, "mean_difference": -17.1, "mean_absolute_difference_as_percent_of_the_mean_size": 6.6, "mean_absolute_difference_in_changes_between_members_as_percent_of_their_mean_size": 69.1}, "ωB97M(2) against ωB97M-V": {"on_each_member's_sign": {"agree": 10, "disagree": 0}, "on_each_pair's_order": {"agree": 33, "disagree": 0, "too_close_to_tell": 12}, "mean_difference": 2.42, "mean_absolute_difference_as_percent_of_the_mean_size": 1.0, "mean_absolute_difference_in_changes_between_members_as_percent_of_their_mean_size": 16.9}, "CCSD(T) against ωB97M-V": {"on_each_member's_sign": {"agree": 10, "disagree": 0}, "on_each_pair's_order": {"agree": 30, "disagree": 0, "too_close_to_tell": 15}, "mean_difference": 1.0, "mean_absolute_difference_as_percent_of_the_mean_size": 1.0, "mean_absolute_difference_in_changes_between_members_as_percent_of_their_mean_size": 33.4}}}]}